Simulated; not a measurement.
{"formula": "Ti4WIr", "space_group": "P-3m1", "property": "Bader charges", "method": {"name": "r²SCAN, with Bader's analysis of the density", "program": "our DFT code", "known_error": "In our tests on over 100 crystals, our DFT code's and VASP's mean charges of an element differed by 0.01 e in the median, and by about 0.3 e at most, in perchlorates, where our DFT code's match a calculation with all the electrons."}, "notes": ["Sites are numbered by element in the order of the structure's list, and are given only where an element's atoms differ by 0.05 e or more.", "A Bader charge is not an oxidation state: in a salt it's usually smaller, and in an alloy it also counts how the atoms share the space.", "Our own script averages the atoms' charges, and gives any maximum of the density on a bond between two like atoms of a non-metal or metalloid to those atoms.", "Electrons between the atoms, as in an electride, count as an atom's unless the density has a maximum there.", "The values leave out spin–orbit coupling."], "structure": {"cell": {"a": 4.349, "c": 5.76}, "sites": [["Ti", "2d", "1/3", "2/3", 0.1509], ["Ti", "2d", "1/3", "2/3", 0.6537], ["W", "1a", 0, 0, 0], ["Ir", "1b", 0, 0, 0.5]], "relaxed_in": "r²SCAN", "starting_structure": "a calculated one from the Alexandria database"}, "values": {"mean_charges_e": {"Ti": 1.08, "W": -1.56, "Ir": -2.74}, "charges_of_unlike_sites_e": {"Ti1": 0.97, "Ti2": 1.18}, "mean_basin_volumes_Å3": {"Ti": 10.9, "W": 23.7, "Ir": 26.9}}, "ground_state": {"method": "r²SCAN", "program": "our DFT code", "energy_above_hull_meV_per_atom": 56, "magnetic_order": "none"}, "run_times": {"this_property": ["Our DFT code, r²SCAN single point with Bader charges (6 atoms, 972 k-points): 40 s on 4 vCPUs (Intel Xeon)."]}}